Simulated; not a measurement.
{"formula": "FeGe", "space_group": "P2_13", "property": "dilute substitutional solute", "of": {"solute": "Bi"}, "method": {"name": "r²SCAN supercell, relaxed in a fixed cell and corrected for its strain", "program": "dft", "known_error": "In pure non-magnetic metals, plain r²SCAN missed 22 measured heats of solution by 0.13 eV on average and up to 0.5, 32 changes of volume by 0.6 Å³ and up to 3.8, with transition metals' the worst, and 18 bindings with a vacancy by 0.07 eV and up to 0.2, and all three heats at saturation were 0.3 to 0.7 eV too high; no compound was checked; no magnet was checked in this functional."}, "notes": ["One atom of Bi took the place of one of Ge or Fe in an antiferromagnetic supercell of 64 atoms that repeats every 9.6 Å, and the atoms were relaxed in the fixed cell. Each of two unlike sites was calculated.", "The remaining notes are on the crystal's structure and ground state.", "A real form can lie above another if it is made at high pressure or temperature. DFT can also misrank two forms, as r²SCAN puts rutile above anatase, and hcp Co above bcc.", "r²SCAN puts the magnetic metals Cr, Fe and Co too low in energy beside many of their compounds, so one that has been made can seem unstable, most of all where that element is among its competing phases.", "r²SCAN can give a metal moments that are too large, or that the real one lacks, and can choose the wrong order."], "caution": "The crystal's structure or ground state is in some doubt; see the notes after the results.", "values": {"replaces": "Ge", "heat_of_solution_from_its_element_eV": 2.23, "chemical_potential_of_the_replaced_atom_for_that_heat_from_its_element_eV": 0.0, "heat_of_solution_at_saturation_eV": 2.23, "change_of_volume_Å3_per_solute_atom": 16.2}, "structure": {"cell": {"a": 4.723}, "sites": [["Fe", "4a", 0.1146, 0.1146, 0.1146], ["Ge", "4a", 0.4074, 0.4074, 0.4074]], "relaxed_in": "r²SCAN", "starting_structure": "a measured one from the Crystallography Open Database"}, "ground_state": {"method": "r²SCAN", "program": "dft", "energy_above_hull_meV_per_atom": 164, "magnetic_order": "antiferromagnetic"}, "notes_on_the_results": {"notes": ["Its heat of solution on Ge is 2.23 eV, counted from rhombohedral Bi (space group R-3m). By these energies the host lies above a mixture of other phases, and so can't grow in equilibrium. The conditions that those would set stand in for its growth, with a chemical potential, counted from the element at 0 K, of 0.00 eV for Ge. The heat would be 4.07 eV on Fe. None of the compounds of Bi that were calculated would form first in that growth, so the heat at saturation is the same. The higher the heat at saturation, the less dissolves. The host lies 164 meV per atom above its competing phases of other formulas, and is taken as level with them for the chemical potentials, which is a convention: setting them by the host and some of those phases could move a heat by many times that much.", "With the Bi on Ge, relaxing moves the nearest atoms: 7 Fe by 0.07 to 0.18 Å outwards; 2 Ge by 0.11 Å outwards. The Bi ends 0.03 Å off the site, and as nearest neighbours has 7 Fe at 2.58 to 2.77 Å and 6 Ge at 2.92 to 3.06 Å. By the cell's stress and the host's bulk modulus, each atom of Bi would swell the crystal by 16.2 Å³, or 123% of a mean atom's volume. For the fixed cell's strain, 0.07 eV has been taken off its energy there. For a large misfit, larger cells changed the heats by up to 0.2 eV in our three tests, and may change them by more. The Bi itself has next to no moment. The cell has a net moment of 0.21 μB.", "On Fe the Bi would change the volume by +29.4 Å³, and has 7 Ge at 2.73 to 2.87 Å and 6 Fe at 2.82 to 3.05 Å.", "No site between the atoms was calculated. Each cell was relaxed again after the Bi had been pushed 0.3 Å off its place, so that no symmetry could hold it. That gained no more than 0.02 eV. A lower form may still have been missed. Zero-point motion and the entropy of vibrations are left out.", "The remaining notes are on the crystal's structure and ground state.", "Another structure of this formula, one from the Materials Project in space group P6/mmm, lies 105 meV per atom below the crystal.", "In its magnetic order, a distortion strains the crystal by up to 1.7% and shifts atoms by up to 0.09 Å, which is averaged out in the structure that is given."]}, "run_times": {"this_property": ["Choice of a supercell: 3 s on 16 vCPUs (AMD EPYC).", "r²SCAN single point (8 atoms, 1,536 k-points, spin-polarised): 47 s on 16 vCPUs (AMD EPYC).", "r²SCAN single point, 2 runs (8 atoms, 1,536 k-points, spin-polarised): 1.9 to 2.6 min each on 4 vCPUs.", "r²SCAN single point, 2 runs (64 atoms, 192 k-points, spin-polarised): 12 to 15 min each on 16 vCPUs (AMD EPYC).", "r²SCAN relaxation in a fixed cell, 6 runs (64 atoms, 3×3×3 k-mesh, spin-polarised): from 3.6 min (5 steps) to 6.2 min (8 steps) on 16 vCPUs (AMD EPYC), summing to 29 min.", "Together these used 15 vCPU-hours.", "Its runs, timed or not, include those on the perfect crystal, but not any shared ones behind its elements' energies and its competing phases."]}}